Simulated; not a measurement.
{"step": "Rh(CH2CHCH2)(CO)2* → Rh(CH2CCH2)(CO)2* + H*", "covered_by": "Rh*, 32 in the cell, or 20.2 a nm²", "face": "MnP-type RhSi(011)", "about": "Part of a network of reactions for the thermal atomic layer deposition of RhSi on itself. The slab was cut from the crystal at rev-vdW-DF2's lattice (a = 5.570, b = 3.107, c = 6.393 Å), and is 7.0 Å thick, with its lowest 50% of atoms held and Si outermost. In rev-vdW-DF2 it had the lowest surface energy of 38 endings of 9 low-index faces that aren't polar, each in its smallest cell, at chemical potentials midway between those of the film's equilibria with its two neighbouring solids. In rev-vdW-DF2's tests of this slab with Cl, CO and an adatom, a finer k-mesh than the energies' moved an energy of adsorption by up to 0.02 eV (1.2%), and more held layers by 0.05 eV (3.8%), where the percentages are of those energies' mean size. The film is taken to be this form of the crystal, though it may grow in another, or be amorphous.", "method": "Plane-wave PAW DFT in our DFT code. rev-vdW-DF2 made the structures and vibrations, from starts that learned potentials proposed, and r²SCAN+rVV10, optB88-vdW and RPBE are single points on those structures. optB88-vdW is close kin to rev-vdW-DF2, so their agreement shows little. RPBE has no dispersion, so it binds large fragments too weakly, to the slab and to each other. A star marks what is adsorbed. Energies are electronic, with no zero-point energy unless they say so. PET-MAD ran with D3 dispersion. The slab is Rh48Si48, with its lowest 48 atoms held, in a cell of 1.58 nm² by 27.5 Å, with a dipole correction. Its k-mesh is 2×2 shifted for structures and 2×2 shifted for energies, which are extrapolated from a Gaussian smearing of 0.2 eV. Each energy had a search for lower electronic states. rev-vdW-DF2's also tested for a magnet, and the other methods have spin only where it found one. In a bond or a structure the slab's atoms are marked (s) and the layer's (l), and z is from the slab's highest atom under the layer alone. Atoms count as bonded within 1.22 times the sum of their covalent radii plus 0.1 Å, and hollows of different stacking aren't told apart. Wavenumbers are with the slab held still, so by the reduced mass the stretch of a bond to one of its atoms is too low, by up to about half where that atom is much the lighter. The layer is held still too, so the stretch of a heavy atom's bond to one of its light atoms can be several times too low. The layer serves as the surface. Its atoms stay near their places in the lowest arrangement found in which all touch the slab, and none of the slab's moves by over about 1.8 Å. Each energy is taken against that layer alone. Whatever the equation names is added to the whole layer. Whether such a layer would form, or last at a process's temperature, isn't tested here. Each reactant and product is at its lowest found, in a cell of its own with the whole layer.", "the_layer_alone_in_rev-vdW-DF2": {"copies_by_their_bonds": {"Rh to 4 Rh and 2 Si": 8, "Rh to 1 Rh and 2 Si": 8, "Rh to 1 Si": 8, "Rh to 1 Rh and 1 Si": 8}, "contacts_of_bonding_length_between_copies": {"Rh–Rh": 96}, "it_rebuilds_the_face": "It moves atoms of the slab by up to about 0.8 Å."}, "search": "The learned potential PET-MAD began 18 scans and 40 guesses with the bonds half made, and refined the lowest. DFT tried 3 of its lowest paths, and a lower one may exist. Moves between sites are taken to be faster than the step.", "known_errors": ["Against 15 barriers of small molecules on Ru, Rh, Ir and NiAl, derived from measurements (three are those of functionals that match molecular beams, one of them RPBE), the mean absolute error was 0.41 eV (46% of the mean size) in rev-vdW-DF2, 0.50 (55%) in r²SCAN+rVV10, 0.35 (39%) in optB88-vdW and 0.16 (18%) in RPBE. On average rev-vdW-DF2 put the 7 from the gas 0.56 eV (77%) too low, the 5 splittings on the surface 0.29 eV (31%) too low and the 3 recombinations 0.28 eV (22%) too high. In rev-vdW-DF2, 29 differences between them of over 0.2 eV (0.87 on average) were 58% off, and 86% had the right sign. So rev-vdW-DF2 missed our pass mark (0.2 eV and 25%, with differences under 50% off and 85% right in sign). RPBE met it. Trends between faces are barely tested. No measured case had a halogen, a precursor or a large ligand, or was on Mo or a silicide.", "In all 26 whole reactions that were checked against tabulated enthalpies (of metal halides, carbonyls and RuO₄), all four methods put the way from the gaseous precursor to the film too far uphill, by a mean 1.6 to 1.9 eV a molecule (47% to 57% of the mean size). Their spread doesn't show this error, and how it's shared among the steps is unknown.", "That check is of clean faces. Among spectators only two values were checked, water's binding among O on Ru and CO's barrier to burning among O on Rh (with 0.44 of a layer, against the measured 0.5), and the mean absolute error was 0.18 eV (20% of the mean size) in rev-vdW-DF2, 0.33 (37%) in r²SCAN+rVV10, 0.18 (21%) in optB88-vdW and 0.27 (30%) in RPBE. These are too few for a pass.", "A lower arrangement may exist. A fragment that is no step's reactant has seldom had such a start.", "Of 161 random states and tops on covered faces, a search twice as long from another seed found one lower by over 0.1 eV for 29 (18%), by 1.12 eV at most, and only a higher one for 25. It found one for 1 of the 2 that had none.", "In 14 random cases with no spin in the narrower cells, VASP's r²SCAN+rVV10 gave the saddles' heights over their two ends within 0.008 eV of this program's on average (1.0% of their mean size), and 0.04 eV at worst."], "outcome": "The top is a saddle that was converged on DFT's forces, with a negative curvature along its mode. DFT relaxations from its two sides gave the structures before and after it. Those could stop at 0.05 eV/Å, so either may be a shelf and no true minimum.", "top_above_the_reactants_eV": {"covered": {"rev-vdW-DF2": 0.91, "r²SCAN+rVV10": 1.06, "optB88-vdW": 0.91, "RPBE": 0.87, "range": "0.19 eV, 20% of their mean size (0.15 eV without RPBE)"}, "clean": {"rev-vdW-DF2": 1.81, "r²SCAN+rVV10": 1.97, "optB88-vdW": 1.81, "RPBE": 1.72}}, "top_above_the_free_molecule_eV": {"covered": {"rev-vdW-DF2": -3.67, "r²SCAN+rVV10": -4.18, "optB88-vdW": -3.56, "RPBE": -1.61, "range": "2.57 eV, 79% of their mean size (0.62 eV without RPBE)", "signs": "agree"}, "clean": {"rev-vdW-DF2": -1.02, "r²SCAN+rVV10": -1.18, "optB88-vdW": -0.92, "RPBE": 0.68}}, "rise_of_the_top_from_the_clean_face_eV": {"rev-vdW-DF2": -2.65, "r²SCAN+rVV10": -3.0, "optB88-vdW": -2.64, "RPBE": -2.29, "range": "0.71 eV, 27% of their mean size (0.36 eV without RPBE)", "signs": "agree"}, "rates": {"about": "By transition-state theory, at kT/h over the highest in free energy of the top and the two sides, with no tunnelling, diffusion or count of equivalent paths. Where two fragments meet, a constant is per site, and is to be multiplied by both coverages. The adsorbate's atoms vibrate harmonically on a rigid slab, with imaginary modes and those under 50 cm⁻¹ raised to that, which understates the entropy of what is loosely bound. They leave out the layer's own vibrations and the entropy of its arrangements. The products apart have no energy here, so no rise to them is counted.", "°C": [200, 300, 400], "forward": {"rev-vdW-DF2_zero_point_change_to_the_top_eV": -0.19, "rev-vdW-DF2_prefactor_over_the_top_at_300_°C_per_s": "2.2e+13", "log10_rate_constant_per_s": {"rev-vdW-DF2": [5.5, 7.0, 8.0], "r²SCAN+rVV10": [4.0, 5.7, 6.9], "optB88-vdW": [5.6, 7.0, 8.1], "RPBE": [5.9, 7.3, 8.3], "range": [1.9, 1.6, 1.4], "range_without_RPBE": [1.6, 1.3, 1.2]}}, "from_the_gas": {"about": "Of an ideal gas that is trapped at every collision, and then either leaves or takes this step, on 15 sites a nm².", "collisions_per_site_and_s_at_10_Pa": [5700.0, 5200.0, 4800.0], "log10_chance_per_collision": {"rev-vdW-DF2": [0.0, 0.0, 0.0], "r²SCAN+rVV10": [0.0, 0.0, 0.0], "optB88-vdW": [0.0, 0.0, 0.0], "RPBE": [0.0, 0.0, 0.0], "range": [0.0, 0.0, 0.0], "range_without_RPBE": [0.0, 0.0, 0.0]}}}, "in_rev-vdW-DF2": {"apart": {"Rh(CH2CHCH2)(CO)2*": "Rh to 4 Rh; C to 1 Rh (×2); C to 2 Rh; O to 1 Rh (×2)", "H*": "H to 3 Rh"}, "along_the_path": {"before": {"eV_against_the_top_on_the_structures_mesh": -0.3, "parting_C5–H6_Å": 1.15, "bonded": "Rh to 7 Rh; C to 1 Rh (×2); C to 2 Rh (×2); H to 1 Rh"}, "top": {"eV_against_the_top_on_the_structures_mesh": 0.0, "parting_C5–H6_Å": 1.61, "bonded": "Rh to 7 Rh; C to 1 Rh (×2); C to 2 Rh (×2); H to 1 Rh"}, "after": {"eV_against_the_top_on_the_structures_mesh": -0.51, "parting_C5–H6_Å": 2.61, "bonded": "Rh to 7 Rh; C to 1 Rh (×2); C to 2 Rh (×2); H to 2 Rh"}}, "at_the_top": {"bonds_to_the_slab_Å": {"Rh1–Rh(l)": [2.7, 2.7, 2.73, 2.79, 2.85, 2.87, 2.9], "C2–Rh(l)": [2.08], "C5–Rh(l)": [2.06, 2.18], "H6–Rh(l)": [1.63], "C10–Rh(l)": [2.07, 2.09], "C12–Rh(l)": [1.94]}, "own_bonds_Å": {"C2–C5": 1.47, "Rh1–C7": 2.14, "C5–C7": 1.47, "Rh1–C10": 2.13, "C10–O11": 1.19, "Rh1–C12": 2.08, "C12–O13": 1.18}, "bader_charge_e": -0.56, "bader_charges_e": {"Rh1": 0.25, "C2": -0.13, "C5": -0.17, "C7": -0.08, "C10": 0.72, "O11": -1.07, "C12": 0.82, "O13": -1.07}, "work_function_eV": {"the_layer_alone": 5.11, "with_it": 5.29}, "wavenumbers_cm-1": "730i 57 113 122 123 144 168 190 210 223 257 283 315 326 375 390 412 414 457 483 521 558 599 704 901 926 984 1015 1080 1189 1356 1387 1711 1821 1846 2914 2948 2988 3026", "structure_Å": "Rh1 0.00 0.00 2.77; C2 0.65 3.88 4.18; H3 1.56 3.78 4.79; H4 -0.04 4.64 4.57; C5 0.04 2.59 3.81; H6 -1.50 2.89 4.14; C7 0.49 1.32 4.39; H8 -0.08 0.97 5.25; H9 1.57 1.28 4.59; C10 1.37 -1.44 3.52; O11 1.52 -1.96 4.58; C12 -1.37 -0.82 4.11; O13 -1.39 -1.05 5.26; Rh(l) -1.92 0.54 0.71; Rh(l) 0.93 2.38 1.83; Rh(l) 1.36 0.25 0.28; Rh(l) 1.10 -2.16 1.57; Rh(l) -1.63 2.16 2.69; Rh(l) 2.84 -0.47 2.43; Rh(l) -2.58 -1.05 2.62; Rh(l) 1.32 4.90 2.49"}}, "doubts": ["Some of these results are doubtful; see the notes after them."], "notes_on_the_results": {"doubts": ["In rev-vdW-DF2 1 of 5 starts of Rh(CH2CHCH2)(CO)2* didn't stay as they were. The lowest of those moved an atom of the surface by 1.6 Å, 0.20 eV above the given state.", "On PET-MAD 15 of 112 starts of Rh(CH2CHCH2)(CO)2* broke up, so it may split as it lands. Its state is only the lowest that stayed whole.", "The top moves an atom of the slab or the layer by 1.4 Å, so it doesn't simply lie on the face as that was cut."]}, "run_times": ["a search for a fragment's layers with the learned potential PET-MAD (132 atoms): 3,037 s on 16 vCPUs (AMD EPYC).", "anneals by molecular dynamics, and relaxations with a learned potential, and not DFT (128 atoms): 124 s on one shared H100.", "relaxations with a learned potential, and not DFT (128 atoms): 2 s on one shared H100.", "rev-vdW-DF2 relaxation of a slab in our DFT code, 5 runs (128 atoms): 249 to 654 s each on 16 vCPUs (AMD EPYC, Intel Xeon).", "rev-vdW-DF2 single point on a slab in our DFT code, with a search for lower electronic states, 4 runs (128 to 141 atoms): 83 to 665 s each on 16 vCPUs (AMD EPYC, Intel Xeon).", "a search for a fragment's poses with the learned potential PET-MAD (141 atoms): 2,339 s on 16 vCPUs (AMD EPYC).", "a search for a step's saddles with the learned potential PET-MAD (141 atoms): 1,622 s on 16 vCPUs (Intel Xeon).", "rev-vdW-DF2 search for a saddle and its ends in our DFT code, with the learned potential PET-MAD choosing the steps (141 atoms): 4,215 s on 16 vCPUs (Intel Xeon).", "r²SCAN+rVV10 single point on a slab in our DFT code, with a search for lower electronic states, 2 runs (128 to 141 atoms): 228 to 341 s each on 16 vCPUs (AMD EPYC, Intel Xeon).", "optB88-vdW single point on a slab in our DFT code, with a search for lower electronic states, 2 runs (128 to 141 atoms): 60 to 91 s each on 16 vCPUs (AMD EPYC, Intel Xeon).", "RPBE single point on a slab in our DFT code, with a search for lower electronic states, 2 runs (128 to 141 atoms): 65 to 158 s each on 16 vCPUs (Intel Xeon).", "rev-vdW-DF2 force constants of an adsorbate by finite differences in our DFT code, 3 runs (141 atoms): 1,800 to 4,283 s each on 16 vCPUs (Intel Xeon)."]}